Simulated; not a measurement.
{"formula": "VOF2", "space_group": "P3_1", "property": "relaxed structure and formation energy", "method": {"name": "r²SCAN+U (U = 1 eV on V)", "program": "dft", "known_error": "On oxides and halides with a U in our tests, it missed measured formation enthalpies by 0.03 eV per atom and volumes by 1% on average. Its competing phases and elements may have used any of our builds. Put on one zero, their energies agreed within 0.13 meV per atom in nine of ten, but about one magnetic run in fifty ended in another state."}, "notes": ["A learned potential took the relaxation's first steps, and DFT finished it. No distortion of lower symmetry was looked for, except any that an order of spins or orbitals brings, so the crystal may be unstable against one.", "The hull is built from a list of measured and predicted phases of these elements, in the same method. Most of those were relaxed by a learned potential and then loosely by DFT, which in a few left the potential's cell as it was.", "The energies of the metals with a U, and of O₂, F₂ and Cl₂, each have a shift that is fitted to measured formation enthalpies.", "In our tests on fluorides of Cr and Co, the method favoured the metal's higher valence by about 0.2 eV per metal atom, which bears on the energy above the hull.", "A label such as V1 counts that element's sites, in the structure's order.", "The formation energy is relative to V's fitted energy, O₂'s fitted energy and F₂'s fitted energy.", "Its gap is called direct or indirect in the zone of the magnetic cell, which is twice as large as the crystal's primitive cell and folds its bands.", "In our tests on five chlorides and bromides, the gap in r²SCAN with a U was up to 1.5 eV too narrow. We have tested no fluoride, whose gap may be several eV too narrow.", "r²SCAN+U can choose the wrong magnetic order, or give one to a crystal that really has none.", "A U can give moments to a compound with one d electron that really has none, as it does the metal SrVO₃, and VO₂, whose ions really pair."], "caution": "Some of these results are doubtful; see the notes after them.", "structure": {"cell": {"a": 5.125, "c": 13.162}, "sites": [["V", "3a", 0.0034, 0.3707, 0], ["V", "3a", 0.0217, 0.3475, 0.4997], ["O", "3a", 0.2515, 0.6866, 0.0943], ["O", "3a", 0.4297, 0.3574, 0.2565], ["F", "3a", 0.0165, 0.764, 0.267], ["F", "3a", 0.0185, 0.9215, 0.7624], ["F", "3a", 0.054, 0.6565, 0.5934], ["F", "3a", 0.602, 0.3282, 0.7589]], "relaxed_in": "r²SCAN+U (U = 1 eV on V)", "before_relaxation": {"source": "a calculated one from the Alexandria database", "space_group": "P3_1", "cell": {"a": 5.291, "c": 13.347}, "sites": [["V", "3a", 0.0021, 0.3734, 0], ["V", "3a", 0.0137, 0.3359, 0.5], ["O", "3a", 0.2336, 0.6942, 0.092], ["O", "3a", 0.4397, 0.3496, 0.2546], ["F", "3a", 0.0096, 0.778, 0.2651], ["F", "3a", 0.0289, 0.9069, 0.7607], ["F", "3a", 0.0768, 0.6554, 0.5924], ["F", "3a", 0.5907, 0.3291, 0.758]]}}, "values": {"formation_energy_eV_per_atom": -2.862, "energy_above_hull_meV_per_atom": 18, "band_gap_eV": 1.77, "gap_is_direct": false, "least_direct_gap_eV": 1.78, "density_g_per_cm3": 3.49, "volume_Å3_per_atom": 12.47, "magnetic_order": "antiferromagnetic", "kind_of_order_is_decided_in_this_method": true, "net_moment_μB_per_formula_unit": 0.0, "dimensions_of_bonding": 3, "is_polar": true, "nearest_neighbours_Å": {"V–O": 1.62, "V–F": 1.9}, "neighbours": {"V1": "2 O at 1.62 and 1.93 Å and 4 F (2 at 1.94, 1 at 1.95 and 1 at 2.06 Å) [VO₂F₄ octahedron, uneven bonds, angles 81 to 98°]", "V2": "2 O at 1.65 and 2.11 Å and 4 F at 1.90 to 1.95 Å [VO₂F₄ octahedron, uneven bonds, angles 81 to 98°]", "O1 and O2": "2 V (1 at 1.62 to 1.65 and 1 at 1.93 to 2.11 Å) (153 to 156° apart)", "F1, F2, F3 and F4": "2 V at 1.90 to 2.06 Å (138 to 155° apart)"}, "shortest_distances_of_other_pairs_Å": {"V–V": 3.48}, "lowest_mixture_of_other_formulas": [{"formula": "V4O5F7", "space_group": "P1", "share_of_atoms": 0.5, "formation_energy_eV_per_atom": -2.772, "structure_is_from": "the Materials Project"}, {"formula": "V4O3F9", "space_group": "P1", "share_of_atoms": 0.5, "formation_energy_eV_per_atom": -2.96, "structure_is_from": "the Materials Project"}], "energy_above_that_mixture_meV_per_atom": 4}, "measured": ["Measured on VOF2 (phase not stated): density 3.396 g/cm³ (293 K, pycnometry)."], "notes_on_the_results": {"notes": ["Through its 2 O and 4 F, each V shares corners with 6 V (V–O/F–V 138 to 156°).", "The crystal lies 18 meV per atom above another structure of this formula, one from our own calculations in space group Cc. That structure has a formation energy of −2.880 eV per atom and 12.3 Å³ per atom, and is listed with 8 atoms in its primitive cell. On its own mesh of k-points, that structure's gap is 1.3 eV in r²SCAN+U (a full calculation may find another magnetic order, and a gap that differs by about 1 eV).", "Occupations of the d shells' natural orbitals, out of 1 for each spin, with U = 1 eV on V: V1, majority 0.95, 0.35, 0.29, 0.28, 0.21 and minority 0.30, 0.22, 0.21, 0.20, 0.08; V2, majority 0.98, 0.36, 0.32, 0.26, 0.20 and minority 0.29, 0.20, 0.19, 0.18, 0.08.", "The electrons with a U may settle in several states, and this is the lowest that a search found in this cell."]}, "run_times": {"relaxation_and_ground_state": ["The learned potential PET-OMat, first guess at the structure, which DFT may not use (24 atoms): 13 s on 4 vCPUs (Intel Xeon).", "r²SCAN+U single point, 5 runs (24 atoms, 36 k-points): from 14 s (light settings) to 42 s (spin-polarised) on 4 vCPUs (Intel Xeon), summing to 2.5 min.", "r²SCAN+U single point, 30 runs (spin-polarised): from 7 s (24 atoms, 36 k-points, light settings) to 99 s (48 atoms, 36 k-points, light settings) on 16 vCPUs, summing to 14 min.", "r²SCAN+U search for the lowest filling of the orbitals, 2 runs (9 k-points, spin-polarised, light settings): 84 s (48 atoms) and 96 s (24 atoms) on 4 vCPUs (Intel Xeon).", "r²SCAN+U relaxation, 4 runs (24 atoms, 36 k-points, spin-polarised): from 25 s (8 steps) to 66 s (6 steps) on 16 vCPUs (Intel Xeon), summing to 2.5 min.", "r²SCAN+U single point with band energies, 2 runs (48 atoms, 75 k-points, spin-polarised): 95 s (bands at 26 k-points) and 2.2 min (bands at 27 k-points) on 16 vCPUs (Intel Xeon).", "Together these used 5.9 vCPU-hours."]}}